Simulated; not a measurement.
{"formula": "Hf3Ta2Ge3", "space_group": "P6_3/mcm", "property": "optical response and colour of a metal", "method": {"name": "r²SCAN", "program": "dft", "known_error": "In our tests on 21 metals, its reflectance near 633 nm missed the measured one by 4 percentage points in the median, but by 19 to 28 in copper, TiN and AuAl₂, and in an earlier test by 38 in VN."}, "notes": ["The spectrum is that of independent particles, without local fields or spin–orbit coupling. The free electrons' damping isn't calculated, but taken as 0.1 eV. The transitions between bands are smeared by 0.1 eV, and their lifetimes, which would smooth peaks and dips, are left out.", "A reflectance is a flat surface's at normal incidence, and the colour is that of its mirror reflection in daylight. They and ε are means over polarisations. The film is free-standing and has that mean ε, and the sunlight is AM1.5G. The sphere is far smaller than the wavelength, and a value for a range is a mean over photon energy.", "The lowest plasmon is taken as the first energy at which ε₁ rises through zero with an ε₂ under 2, or under 5 if that zero is sharp. The strongest peak of energy loss can lie far higher. Over 8 eV ε₁ often grazes zero, so the plasmon can be many eV wide, and another zero could have counted. Its energy hasn't been tested against measurement."], "values": {"unscreened_plasma_energy_of_free_electrons_eV": 2.85, "least_unscreened_plasma_energy_over_polarisations_eV": 2.16, "polarisation_of_plasmon_and_onset": "along c", "lowest_plasmon_eV": 19.73, "interband_onset_eV": null, "reflectance_percent": {"450 nm": 50, "550 nm": 54, "633 nm": 54, "650 nm": 53}, "permittivity_at_633_nm": {"ε1": 7.5, "ε2": 25}, "interband_ε2": {"0.5 eV": 49, "0.75 eV": 37, "1 eV": 24, "1.25 eV": 25, "1.5 eV": 24, "2 eV": 25, "3 eV": 14, "5 eV": 11}, "colour_CIELAB": {"L*": 78, "a*": -1, "b*": 4, "C*": 4}, "sunlight_absorbed_by_an_opaque_piece_percent": 46, "daylight_through_a_10_nm_film_percent": 19, "width_of_hyperbolic_range_eV": 0.0, "absorption_of_a_small_sphere_in_water_um2_per_um3": {"400 to 700 nm": 13, "700 to 1350 nm": 4.5}, "mean_interband_ε2_from_800_to_2500_nm": 30}, "structure": {"cell": {"a": 7.854, "c": 5.392}, "sites": [["Hf", "6g", 0.2556, 0, 0.25], ["Ta", "4d", "1/3", "2/3", 0], ["Ge", "6g", 0.6095, 0, 0.25]], "relaxed_in": "r²SCAN", "starting_structure": "a calculated one from the Alexandria database"}, "ground_state": {"method": "r²SCAN", "program": "dft", "energy_above_hull_meV_per_atom": 15, "magnetic_order": "none"}, "notes_on_the_results": {"notes": ["The free electrons' plasma energy is 2.85 eV (2.2 across c and 3.9 along c). The plasmon is given for light polarised along c, where the crystal conducts best. That polarisation's ε₁ first rises through zero at 1.09 eV, but with an ε₂ of 24 that is too damped to count as a plasmon. The lowest zero that is sharp, or has little loss, is the plasmon at 19.73 eV.", "For light polarised along c, the ε₂ of the transitions between bands is already over 1 at 0.3 eV, the lowest energy that is looked at, so no onset is given. A clear window, in which it stays under 1 just above the plasmon, is looked for only where the plasmon lies under 5 eV.", "At 633 nm, depending on the polarisation, it reflects 55% across c and 52% along c, a contrast of 2 points by the unrounded values.", "The absorption of a small sphere of it in water has no strong, clear peak between 0.5 and 5 eV, but rises to 38 μm² per μm³ by 5 eV. The sphere's plasmon needs ε₁ near −3.5 and a small ε₂.", "From 5.51 eV to 6.74 eV, ε₁ is negative for one polarisation and positive for another, and that is the widest of several such stretches. But to count as hyperbolic it has to be larger in size than ε₂ in both, and no such range is 0.05 eV wide. Within that stretch it comes nearest at 5.82 eV, where ε is 2.4 + 11i across c and −2.5 + 12i along c."]}, "run_times": {"this_property": ["r²SCAN single point with independent-particle optics (16 atoms, 288 k-points, 283 bands, k·p interpolation between the k-points): 6.6 min on 4 vCPUs (Intel Xeon)."]}}